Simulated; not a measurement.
{"formula": "CaRu2Ge2", "space_group": "Fddd", "property": "plasma frequency and Fermi velocity", "method": {"name": "r²SCAN", "program": "Our DFT code and BoltzTraP2 26.3.1", "known_error": "In our tests on 28 metals, its plasma frequencies missed the measured ones by 13% in the median and were mostly too high, most of all in the magnets Fe and FeSn, at 1.7 and 2.6 times the measured."}, "notes": ["BoltzTraP2 interpolated the bands from 10780 irreducible k-points. The sums over the Fermi surface are at 300 K, without spin–orbit coupling. The plasma frequency is Drude's, unscreened. All electrons are taken to have one mean free path λ, which isn't calculated. Correlations that make electrons heavier are left out."], "caution": "The crystal's structure or ground state is in some doubt; see the notes after the results.", "values": {"plasma_frequency_eV": 1.5, "rms_fermi_velocity_1e5_m_per_s": 2.85, "resistivity_times_mean_free_path_1e-16_ohm_m2": 70.5, "lowest_plasma_frequency_eV": 1.06, "highest_plasma_frequency_eV": 2.0, "resistivity_times_mean_free_path_along_best_axis_1e-16_ohm_m2": 41.3, "resistivity_times_mean_free_path_along_worst_axis_1e-16_ohm_m2": 122}, "structure": {"origin_choice": 2, "cell": {"a": 5.824, "b": 10.252, "c": 13.048}, "sites": [["Ca", "8a", 0.125, 0.125, 0.125], ["Ru", "16g", 0.125, 0.125, 0.5078], ["Ge", "16f", 0.125, 0.4419, 0.125]], "relaxed_in": "r²SCAN", "starting_structure": "a guess, made by putting other elements into another crystal's structure, and relaxing or resizing it with learned potentials"}, "ground_state": {"method": "r²SCAN", "program": "our DFT code", "energy_above_hull_meV_per_atom": 37, "magnetic_order": "none"}, "repeats": [{"of": "a sum over the Fermi surface", "report": ["Fermi surface at 300 K, on the structure that our DFT code relaxed, by BoltzTraP2 on VASP's bands in r²SCAN without spin–orbit coupling.", "The plasma frequency is 2.00 eV along b, 1.26 along c and 1.06 along a, with a root mean square of 1.50. The root-mean-square velocity is 2.84 × 10⁵ m/s. On its own k-mesh and at 300 K, this sum has 0.21 states per eV and atom at the Fermi level.", "With one mean free path for all electrons, the resistivity times that path is 40.9 × 10⁻¹⁶ Ω m² along b, 98.7 along c and 122 along a, with a harmonic mean of 70.1.", "Each run chooses its own uniform k-mesh, which here has 78,732 points, so part of any difference from another run may be the mesh's."], "run_times": {"this_calculation": ["BoltzTraP2, band interpolation and Boltzmann transport, 4 runs (10 atoms, 5 bands): from 3 s (95 irreducible k-points) to 11 s (1,323 irreducible k-points) on 4 vCPUs (AMD EPYC), summing to 22 s.", "BoltzTraP2, band interpolation and Boltzmann transport, 2 runs (10 atoms, 5 bands): 49 s (3,900 irreducible k-points) and 6.0 min (10,780 irreducible k-points) on 32 vCPUs."]}}], "notes_on_the_results": {"notes": ["The plasma frequency is 2.00 eV along b, 1.27 along c and 1.06 along a, with a root mean square of 1.50. On their own k-mesh, these sums have 0.21 states per eV and atom at the Fermi level.", "The resistivity times λ is 41.3 × 10⁻¹⁶ Ω m² along b, 98.3 along c and 122 along a, with a harmonic mean of 70.5.", "The remaining notes are on the crystal's structure and ground state.", "The crystal lies 37 meV per atom above another structure of this formula, one from the Materials Project in space group I4/mmm."]}, "run_times": {"this_property": ["Our DFT code, r²SCAN single point with band energies, 19 runs (10 atoms, 240 k-points): from 13 s (bands at 475 k-points) to 84 s (bands at 1,540 k-points) on 16 vCPUs, summing to 12 min.", "BoltzTraP2, band interpolation and Boltzmann transport, 4 runs (10 atoms, 5 bands): from 3 s (95 irreducible k-points) to 9 s (1,323 irreducible k-points) on 4 vCPUs (Intel Xeon), summing to 18 s.", "BoltzTraP2, band interpolation and Boltzmann transport, 2 runs (10 atoms, 5 bands): 53 s (3,900 irreducible k-points) and 6.4 min (10,780 irreducible k-points) on 32 vCPUs (AMD EPYC).", "Together these used 7.2 vCPU-hours."]}}